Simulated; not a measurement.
{"property": "hyperfine couplings of a paramagnetic defect, as ESR and ENDOR would see them", "host": "monoclinic HfO₂", "formula": "HfO2", "defect": "Y on a site of Hf next to Zr on a site of Hf", "symbol": "Y_Hf–Zr_Hf", "charge": 0, "spin_S": "1/2", "method": "Every coupling is calculated by DFT, and not measured, in the plane-wave PAW program VASP 6.6.1 (a patched build), with the tensors as in Szász, Hornos, Marsman and Gali (Phys. Rev. B 88, 075202). Each is under its method's name: the screened hybrid HSE06; DD-PBE0, an unscreened hybrid with a share of 1/ε∞ = 0.22 of exact exchange (with ε∞ from r²SCAN in our DFT code); the meta-GGA r²SCAN; or the GGA PBEsol. With less exact exchange a trapped carrier tends to spread further. The cell has 144 sites, on r²SCAN's lattice from our DFT code, with the Γ point alone, a cutoff of 400 eV and the PAW files Hf_sv, O, Y_sv and Zr_sv_GW. The starting structure and the spin came from an earlier search over sites, shapes and spins, in r²SCAN and HSE06 in our DFT code. HSE06 relaxed it at that spin, aiming at forces under 0.05 eV/Å. Each method was then made self-consistent at that one structure and spin, from HSE06's orbitals. The contact term includes VASP's perturbative term for the core's polarisation at O, which VASP finds with a GGA's potential in every method. It leaves out the frozen core's polarisation at Hf, Y and Zr. No quadrupole coupling is given for Hf, as the field gradient there depends too much on the PAW file or on spin–orbit coupling. The calculation is scalar-relativistic, with no spin–orbit coupling, and so has no g shift and no orbital term. It has no vibrations either. Nuclear spins, moments and abundances are from EasySpin's table, after Stone (IAEA INDC(NDS)-0658 and 0650).", "lab_check": "For nuclei other than transition-metal guests' own, the method passed its check against 73 measured couplings of 45 centres: HSE06's median error in a coupling's size was 7%, with 65 within 30%. DD-PBE0's was 7%, r²SCAN's 10% and PBEsol's 19%. HSE06's median error in 16 measured quadrupole couplings' sizes was 8%, and 58 of 71 centres had the point group of their source's model. Signs weren't checked, and many of the measured values were read from abstracts or from others' tables. Another 8 measured centres have no finished calculation.", "known_error": "In tests in HSE06 on a few centres, the largest coupling of the atom with the most spin changed by up to 7% in a cell twice as large (5 centres, in SiC, AlN, Si₃N₄ and HfO₂), by up to 3% with a higher cutoff and finer grids (9 centres), and by under 1% when relaxed further (10). In the first two of those tests, weaker couplings changed by up to 11% and 6%. All of those were at the Γ point. For five more centres in smaller cells of InGaZnO₄, In₂O₃ and ZnO, three of them at a mean-value point, the higher cutoff and finer grids changed none by over 4%. In narrower gaps the spin reaches further, and the errors are larger: for Se⁺ in Si, in PBEsol, 512 sites on a mesh changed the nearest Si's coupling by about 20%, and a weaker one by over a factor of two. Each PAW file was tested on a few small radicals or free ions, against all-electron X2C in PySCF in the same functional, with the coupling's operator by our own code. Each isotope below has VASP's error in a for the worst test with s-like spin, and for the worst with pure p or d spin, whose a comes from polarisation alone, where there was such a test. Those errors are percentages of the all-electron HSE06 value, and a positive one lies on the side away from zero. With p or d spin, much of r²SCAN's and PBEsol's difference from HSE06 in a is this error in the core's treatment, so b and the atoms' spins compare the functionals more fairly. The field gradients weren't tested in that way. Quadrupole couplings of B, Zn, Ga, Ge and In may be somewhat off. Searching 61 defects again, with three times the random moves, found a lower state at 7 of their 183 stable charges (4%).", "definitions": "Couplings are for H = S·A·I, with the state's whole spin S, and include the sign of the isotope's magnetic moment. The isotropic part a is the contact term. The axial part b is half of the dipolar principal value of largest size, so an axial tensor has a + 2b along its axis and a − b across it. At g = 2, 28.0 MHz splits a line by 1 mT. Vzz is the electric field gradient's principal value of largest size, and η is |Vxx − Vyy|/|Vzz|. In the methods other than HSE06, b and Vzz are from the principal values whose axes lie nearest to HSE06's. An atom's spin is the net spin, in electrons, of all the space that is nearer to it than to any other atom, so a vacancy's is shared among its neighbours. The parts by angular momentum are those within its PAW sphere, which misses much of a diffuse orbital and can take in some of a neighbour's. Places are in Å from the defect's middle. They and the axes are in the Cartesian frame of the primitive cell below. A small v is a vacancy.", "notes": ["A small a of Zr is rough, and wasn't used in finding the point group. The couplings were calculated with VASP's fine grid doubled. "], "structure_in_HSE06": {"in_words": "One Y lies on a 7-fold site of Hf, with 7 O at 2.16 to 2.37 Å. One Zr lies on a 7-fold site of Hf, with 7 O at 1.99 to 2.26 Å. Those two atoms are 3.95 Å apart.", "atoms_as_element_x_y_z_spin": ["Y -1.44 -1.33 0.20 0.00", "Zr 1.44 1.33 -0.20 0.00", "O -0.26 0.35 -0.47 0.02", "O 0.29 2.88 0.51 0.00", "O 0.72 1.98 -2.12 0.00", "O 0.40 -2.40 0.61 0.00", "O 3.04 2.46 -1.18 0.00", "O 2.11 -0.17 1.24 0.01", "O -2.17 -2.83 -1.25 0.00", "O 2.59 2.37 1.45 0.00", "O 2.54 -0.24 -1.40 0.00", "O -3.03 -0.09 1.32 0.01", "O -2.60 -2.87 1.48 0.00", "O -2.63 -0.19 -1.44 0.00", "O -0.59 -0.56 2.27 0.80"]}, "spin_on_all_atoms_by_element": {"HSE06": {"Hf": -0.03, "O": 1.04, "Y": 0.0, "Zr": 0.0}, "DD-PBE0": {"Hf": -0.03, "O": 1.04, "Y": 0.0, "Zr": 0.0}, "r²SCAN": {"Hf": -0.04, "O": 1.05, "Y": -0.01, "Zr": 0.0}, "PBEsol": {"Hf": -0.04, "O": 1.05, "Y": 0.0, "Zr": 0.0}}, "isotopes": {"⁸⁹Y": {"I": "1/2", "γ/2π_MHz/T": -2.095, "natural_abundance_percent": 100.0, "tests_on_radicals": {"with pure d spin": "none", "with s-like spin": {"all_electron_a_in_HSE06_MHz": -782, "VASP's_error_percent": {"HSE06": 3, "r²SCAN": 4, "PBEsol": 3}}, "VASP's_error_in_b_in_HSE06_percent": 8}}, "⁹¹Zr": {"I": "5/2", "γ/2π_MHz/T": -3.975, "Q_barn": -0.176, "natural_abundance_percent": 11.22, "tests_on_radicals": {"with pure d spin": {"all_electron_a_in_HSE06_MHz": 241, "VASP's_error_percent": {"HSE06": 16, "r²SCAN": 58}}, "with s-like spin": {"all_electron_a_in_HSE06_MHz": -255, "VASP's_error_percent": {"HSE06": -12, "r²SCAN": -9, "PBEsol": -10}}, "VASP's_error_in_b_in_HSE06_percent": 0}}, "¹⁷O": {"I": "5/2", "γ/2π_MHz/T": -5.774, "Q_barn": -0.0256, "natural_abundance_percent": 0.038, "tests_on_radicals": {"with s-like spin": {"all_electron_a_in_HSE06_MHz": -275, "VASP's_error_percent": {"HSE06": 3, "r²SCAN": 15, "PBEsol": 6}}, "with pure p spin": {"all_electron_a_in_HSE06_MHz": -58.8, "VASP's_error_percent": {"HSE06": 5, "r²SCAN": 69, "PBEsol": 19}}, "VASP's_error_in_b_in_HSE06_percent": 2}}, "¹⁷⁷Hf": {"I": "7/2", "γ/2π_MHz/T": 1.728, "Q_barn": 3.37, "natural_abundance_percent": 18.6, "tests_on_radicals": {"with pure d spin": "none", "with s-like spin": {"all_electron_a_in_HSE06_MHz": 511, "VASP's_error_percent": {"HSE06": 10, "r²SCAN": 10, "PBEsol": 12}}, "VASP's_error_in_b_in_HSE06_percent": -7}}}, "about_the_shells": "No symmetry was imposed on the runs. The approximate point group has those of the crystal's operations that keep the nearby atoms within 0.07 Å (0.2 Å in a flexible network, if its bonds match), and the main spins and their couplings within 15%, in HSE06 or on a mesh if one was run. Spins and tensors are averaged over it, since the supercell and its k-point often have less symmetry than the defect. Where they split like nuclei by more than that, the group found is too low. A shell is the nuclei of one element that lie about as far from the defect's middle and whose principal values match within about 5% of the largest, by symmetry or by chance. Its values are their mean, and its place, neighbours and axis are those of one of them. Only the defect's own atoms, those with the most spin and the most strongly coupled are given, and none that lies nearly as close to the defect's image in the next cell. The values are for one frozen structure, whose spin can be gathered on fewer atoms than ESR finds. A real centre that hops or tunnels between like distortions shows their average, and one on another of the host's sites may differ.", "approximate_point_group": "C1", "shells": [{"nucleus": "⁸⁹Y", "count": 1, "role": "the defect's own", "place_Å": "-1.44 -1.33 0.20", "from_the_nearest_atom_with_the_most_spin_Å": 2.37, "neighbours": "7 O at 2.16 to 2.37 Å", "spin_on_each_atom": {"HSE06": -0.004, "DD-PBE0": -0.004, "r²SCAN": -0.005, "PBEsol": -0.004}, "spin_in_its_sphere_in_HSE06": {"s": -0.001, "p": -0.003, "d": -0.006}, "isotropic_a_MHz": {"HSE06": 2.79, "DD-PBE0": 2.67, "r²SCAN": 2.86, "PBEsol": 2.25}, "axial_b_MHz": {"HSE06": -0.14, "DD-PBE0": -0.14, "r²SCAN": -0.07, "PBEsol": -0.03}, "principal_values_in_HSE06_MHz": [3.05, 2.8, 2.5]}, {"nucleus": "⁹¹Zr", "count": 1, "role": "the defect's own", "place_Å": "1.44 1.33 -0.20", "from_the_nearest_atom_with_the_most_spin_Å": 3.72, "neighbours": "7 O at 1.99 to 2.26 Å", "spin_on_each_atom": {"HSE06": -0.001, "DD-PBE0": -0.001, "r²SCAN": -0.002, "PBEsol": -0.002}, "spin_in_its_sphere_in_HSE06": {"d": -0.001}, "isotropic_a_MHz": {"HSE06": 0.46, "DD-PBE0": 0.46, "r²SCAN": 0.74, "PBEsol": 0.95}, "axial_b_MHz": {"HSE06": -0.13, "DD-PBE0": -0.13, "r²SCAN": -0.1, "PBEsol": -0.07}, "principal_values_in_HSE06_MHz": [0.61, 0.57, 0.19], "axis_of_b_in_HSE06": "-0.61 -0.42 0.68", "quadrupole_coupling_eQVzz/h_MHz": {"HSE06": -28.7, "DD-PBE0": -28.6, "r²SCAN": -28.3, "PBEsol": -28.1}, "η_in_HSE06": 0.94}, {"nucleus": "¹⁷O", "count": 1, "role": "the one with the most spin in HSE06", "place_Å": "-0.59 -0.56 2.27", "neighbours": "2 Hf at 2.14 to 2.16 Å and 1 Y at 2.37 Å", "spin_on_each_atom": {"HSE06": 0.798, "DD-PBE0": 0.775, "r²SCAN": 0.642, "PBEsol": 0.462}, "spin_in_its_sphere_in_HSE06": {"s": 0.011, "p": 0.637}, "isotropic_a_MHz": {"HSE06": -44.0, "DD-PBE0": -41.1, "r²SCAN": -75.9, "PBEsol": -16.9}, "core's_part_of_a_in_HSE06_MHz": 100, "axial_b_MHz": {"HSE06": -118, "DD-PBE0": -116, "r²SCAN": -96.8, "PBEsol": -67.4}, "principal_values_in_HSE06_MHz": [-281, 74.7, 74.2], "axis_of_b_in_HSE06": "0.53 0.77 -0.34", "quadrupole_coupling_eQVzz/h_MHz": {"HSE06": -14.3, "DD-PBE0": -13.9, "r²SCAN": -11.3, "PBEsol": -7.53}, "η_in_HSE06": 0.29}, {"nucleus": "¹⁷O", "count": 1, "place_Å": "-0.16 1.90 3.08", "from_the_nearest_atom_with_the_most_spin_Å": 2.62, "neighbours": "3 Hf at 2.05 to 2.17 Å", "spin_on_each_atom": {"HSE06": 0.087, "DD-PBE0": 0.095, "r²SCAN": 0.111, "PBEsol": 0.109}, "spin_in_its_sphere_in_HSE06": {"s": 0.003, "p": 0.078}, "isotropic_a_MHz": {"HSE06": -15.3, "DD-PBE0": -14.9, "r²SCAN": -20.0, "PBEsol": -9.47}, "core's_part_of_a_in_HSE06_MHz": 12.7, "axial_b_MHz": {"HSE06": -15.0, "DD-PBE0": -16.0, "r²SCAN": -18.3, "PBEsol": -16.9}, "principal_values_in_HSE06_MHz": [-45.3, -0.33, -0.19], "axis_of_b_in_HSE06": "-0.17 0.84 0.52", "quadrupole_coupling_eQVzz/h_MHz": {"HSE06": -1.33, "DD-PBE0": -1.45, "r²SCAN": -1.69, "PBEsol": -1.5}, "η_in_HSE06": 0.76}, {"nucleus": "¹⁷O", "count": 1, "place_Å": "-0.20 -3.11 3.16", "from_the_nearest_atom_with_the_most_spin_Å": 2.74, "neighbours": "3 Hf at 2.04 to 2.16 Å", "spin_on_each_atom": {"HSE06": 0.062, "DD-PBE0": 0.067, "r²SCAN": 0.085, "PBEsol": 0.089}, "spin_in_its_sphere_in_HSE06": {"s": 0.002, "p": 0.056}, "isotropic_a_MHz": {"HSE06": -10.9, "DD-PBE0": -10.5, "r²SCAN": -14.7, "PBEsol": -6.45}, "core's_part_of_a_in_HSE06_MHz": 9.14, "axial_b_MHz": {"HSE06": -10.9, "DD-PBE0": -11.6, "r²SCAN": -14.0, "PBEsol": -13.8}, "principal_values_in_HSE06_MHz": [-32.7, -0.22, 0.15], "axis_of_b_in_HSE06": "-0.42 0.91 -0.02", "quadrupole_coupling_eQVzz/h_MHz": {"HSE06": -1.37, "DD-PBE0": -1.41, "r²SCAN": -1.51, "PBEsol": -1.35}, "η_in_HSE06": 0.81}, {"nucleus": "¹⁷⁷Hf", "count": 1, "place_Å": "1.16 -1.77 2.43", "from_the_nearest_atom_with_the_most_spin_Å": 2.14, "neighbours": "7 O at 2.04 to 2.21 Å", "spin_on_each_atom": {"HSE06": -0.014, "DD-PBE0": -0.014, "r²SCAN": -0.014, "PBEsol": -0.01}, "spin_in_its_sphere_in_HSE06": {"s": -0.001, "p": -0.001, "d": -0.014}, "isotropic_a_MHz": {"HSE06": -18.0, "DD-PBE0": -17.5, "r²SCAN": -16.7, "PBEsol": -12.2}, "axial_b_MHz": {"HSE06": -0.77, "DD-PBE0": -0.74, "r²SCAN": -0.65, "PBEsol": -0.4}, "principal_values_in_HSE06_MHz": [-19.5, -17.7, -16.7], "axis_of_b_in_HSE06": "0.81 -0.57 -0.09"}, {"nucleus": "¹⁷⁷Hf", "count": 1, "place_Å": "-1.98 0.97 2.91", "from_the_nearest_atom_with_the_most_spin_Å": 2.16, "neighbours": "7 O at 2.05 to 2.18 Å", "spin_on_each_atom": {"HSE06": -0.014, "DD-PBE0": -0.014, "r²SCAN": -0.015, "PBEsol": -0.01}, "spin_in_its_sphere_in_HSE06": {"s": -0.001, "p": -0.001, "d": -0.014}, "isotropic_a_MHz": {"HSE06": -17.3, "DD-PBE0": -16.9, "r²SCAN": -16.3, "PBEsol": -11.9}, "axial_b_MHz": {"HSE06": -0.69, "DD-PBE0": -0.65, "r²SCAN": -0.51, "PBEsol": -0.29}, "principal_values_in_HSE06_MHz": [-18.7, -17.3, -16.0]}, {"nucleus": "¹⁷O", "count": 1, "place_Å": "-0.26 0.35 -0.47", "from_the_nearest_atom_with_the_most_spin_Å": 2.9, "neighbours": "1 Zr at 1.99 Å, 1 Hf at 2.10 Å and 1 Y at 2.16 Å", "spin_on_each_atom": {"HSE06": 0.023, "DD-PBE0": 0.025, "r²SCAN": 0.037, "PBEsol": 0.045}, "spin_in_its_sphere_in_HSE06": {"s": 0.001, "p": 0.021}, "isotropic_a_MHz": {"HSE06": -4.74, "DD-PBE0": -4.64, "r²SCAN": -6.91, "PBEsol": -3.75}, "core's_part_of_a_in_HSE06_MHz": 3.42, "axial_b_MHz": {"HSE06": -4.22, "DD-PBE0": -4.49, "r²SCAN": -6.35, "PBEsol": -6.98}, "principal_values_in_HSE06_MHz": [-13.2, -0.65, -0.39], "axis_of_b_in_HSE06": "-0.24 0.05 0.97", "quadrupole_coupling_eQVzz/h_MHz": {"HSE06": -0.91, "DD-PBE0": -0.92, "r²SCAN": -1.02, "PBEsol": -0.96}, "η_in_HSE06": 0.4}], "agreement_between_methods": {"about": "Each is against HSE06. The overlap is 1 − Σ|s − s′|/Σ(|s| + |s′|) over all atoms, and is 1 where their spins are the same. The counts and the mean are over the shells above that have a principal value of 5 MHz or more in HSE06, and the mean is of the changes' sizes, in the principal value whose axis lies nearest to that of HSE06's largest. DD-PBE0 has nearly HSE06's share of exact exchange in this host, so their agreement is little test.", "DD-PBE0": {"overlap_of_the_atoms'_spins": 0.98, "shells_with_the_same_sign_of_a": "6 of 6", "same_strongest_shell": true, "mean_change_in_the_largest_principal_value_percent": 3}, "r²SCAN": {"overlap_of_the_atoms'_spins": 0.84, "shells_with_the_same_sign_of_a": "6 of 6", "same_strongest_shell": true, "mean_change_in_the_largest_principal_value_percent": 21}, "PBEsol": {"overlap_of_the_atoms'_spins": 0.67, "shells_with_the_same_sign_of_a": "6 of 6", "same_strongest_shell": true, "mean_change_in_the_largest_principal_value_percent": 26}}, "host_crystal": {"space_group": "P2_1/c", "primitive_cell_Å": ["5.1136 0.0000 -0.0068", "0.0000 5.1816 0.0000", "-0.8647 0.0000 5.2237"], "supercell_matrix": [[-1, 2, -1], [1, 2, 1], [2, -1, -1]], "nearest_image_Å": 12.4}, "run_times": ["a rough start in PBEsol or PBEsol+U, an HSE06 relaxation, and the couplings in HSE06 and then in the three other methods, in VASP (144 atoms): 6,813 s on 16 vCPUs (Intel Xeon)."]}